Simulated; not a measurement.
{"formula": "Na2CoPd2O6", "space_group": "C2/m", "property": "band gap", "method": {"name": "HSE06, without phonons or spin–orbit coupling", "program": "dft", "known_error": "In our tests on 44 magnetic insulators of 3d metals, HSE06 missed the measured gap, mostly an edge of absorption, by 0.7 eV on average, and was usually too wide."}, "notes": ["Whether the gap is direct is judged in the zone of the magnetic cell, which is twice as large as the crystal's primitive cell and folds its bands.", "The remaining notes are on the crystal's structure and ground state.", "r²SCAN+U can choose the wrong magnetic order, or give one to a crystal that really has none."], "values": {"band_gap_eV": 2.16, "gap_type": "indirect", "least_direct_gap_eV": 2.2, "sizes_of_the_largest_moments_within_atomic_spheres_μB": {"Co": 2.61}}, "structure": {"cell": {"a": 5.233, "b": 9.195, "c": 5.642, "beta": 107.84}, "sites": [["Na", "4g", 0, 0.1637, 0], ["Co", "2c", 0, 0, 0.5], ["Pd", "4h", 0, 0.3347, 0.5], ["O", "4i", 0.2737, 0, 0.3059], ["O", "8j", 0.2343, 0.1754, 0.6953]], "relaxed_in": "r²SCAN+U (U = 2.3 eV on Co)", "starting_structure": "a calculated one from the Alexandria database"}, "ground_state": {"method": "r²SCAN+U", "program": "dft", "energy_above_hull_meV_per_atom": 0, "band_gap_eV": 1.2, "magnetic_order": "antiferromagnetic"}, "run_times": {"this_property": ["HSE06 single point with band energies (22 atoms, 36 k-points, bands at 7 k-points, spin-polarised): 56 s on 16 vCPUs (AMD EPYC)."]}}